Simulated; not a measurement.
{"formula": "CaLaPd10", "space_group": "Pmmm", "property": "Bader charges", "method": {"name": "r²SCAN, with Bader's analysis of the density", "program": "our DFT code", "known_error": "In our tests on over 100 crystals, our DFT code's and VASP's mean charges of an element differed by 0.01 e in the median, and by about 0.3 e at most, in perchlorates, where our DFT code's match a calculation with all the electrons."}, "notes": ["Sites are numbered by element in the order of the structure's list, and are given only where an element's atoms differ by 0.05 e or more.", "A Bader charge is not an oxidation state: in a salt it's usually smaller, and in an alloy it also counts how the atoms share the space.", "Our own script averages the atoms' charges, and gives any maximum of the density on a bond between two like atoms of a non-metal or metalloid to those atoms.", "Electrons between the atoms, as in an electride, count as an atom's unless the density has a maximum there."], "structure": {"cell": {"a": 4.445, "b": 5.326, "c": 9.21}, "sites": [["Ca", "1a", 0, 0, 0], ["La", "1g", 0, 0.5, 0.5], ["Pd", "1d", 0.5, 0, 0.5], ["Pd", "1f", 0.5, 0.5, 0], ["Pd", "2q", 0, 0, 0.3319], ["Pd", "2r", 0, 0.5, 0.1658], ["Pd", "4v", 0.5, 0.2504, 0.2498]], "relaxed_in": "r²SCAN", "starting_structure": "a calculated one from the Alexandria database"}, "values": {"mean_charges_e": {"Ca": 1.48, "La": 1.71, "Pd": -0.32}, "charges_of_unlike_sites_e": {"Pd1": -0.31, "Pd2": -0.28, "Pd3": -0.35, "Pd4": -0.35, "Pd5": -0.3}, "mean_basin_volumes_Å3": {"Ca": 13.9, "La": 20.8, "Pd": 18.3}}, "ground_state": {"method": "r²SCAN", "program": "our DFT code", "energy_above_hull_meV_per_atom": 3, "magnetic_order": "none"}, "run_times": {"this_property": ["Our DFT code, r²SCAN single point with Bader charges (12 atoms, 392 k-points): 54 s on 4 vCPUs (AMD EPYC)."]}}